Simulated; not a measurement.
{"property": "migration barrier of a dopant or an impurity", "host": "BAs", "host_structure": "zinc-blende", "guest": "Si", "defect": "interstitial Si", "charge": 0, "unpaired_electrons": 0, "choice_of_charge": "A rough first look in r²SCAN tried the charges +4, +2 and 0. This one was taken as the lowest of those over part of the gap. It needn't be the stable one at a given Fermi level.", "definition": "The highest point of the lowest path that was found on which the guest can travel without end in at least one direction, counted from the defect's lowest form (a form is a relaxed local minimum), at a fixed charge and spin. As for diffusion in equilibrium, the path needn't pass through that form, though a guest that starts there has to get out of it first. The guest may take a host atom's site while that atom stays beside it (within 3.3 Å for the lowest form, unless the path has a lower one, and about 4.7 Å on the way, or 0.3 Å more in the larger cell). It leaves out the energy to form the defect, and any trapping at others.", "method": "Plane-wave PAW DFT in our DFT code, on the host's r²SCAN lattice, with the supercell fixed and all atoms free. Forms were relaxed from many starts and joined by climbing-image elastic bands, in r²SCAN at 420 eV, in 64 sites with 2×2×2 k-points. The search then went on from its low forms and hops in 216 sites with one mean-value k-point. In all it took 386 relaxations and 335 bands in r²SCAN. r²SCAN's barrier is from single points on the deciding structures, at 520 eV with 2×2×2 k-points. HSE06's adds to each of those the change from r²SCAN to HSE06 in the 64-site cell, where both relaxed the forms and the bands. HSE06 had no search of its own. The barrier has no spin polarisation. Single points at 420 eV, with the searches' k-points, then tested the lowest form and the highest saddle against r²SCAN's triplet and, if that lay under 2.5 eV above, against a start with opposite spins. Warnings about magnetism can come from those. There is no zero-point, thermal, spin–orbit or added dispersion term.", "known_errors": "Against measured barriers of interstitials, r²SCAN missed 13 in covalent semiconductors, mostly silicon, by 0.11 eV on average (at worst 0.75 too low); 5 of H, Li and He in TiO₂, SnO₂ and In₂O₃ by 0.42 eV on average (at worst 1.15 too low); and 10 loosely measured ones, most in nitrides, by 0.43 eV on average (at worst 1.15 too low). HSE06 did about as well. None was of a halogen or in HfO₂, ZrO₂ or Al₂O₃, and a measured barrier can include trapping or be along a harder direction. The search can miss a lower form or path. A second one, with other random starts and twice the effort, moved 3 of 97 barriers by over 0.1 eV. VASP, on the same structures, came within 0.02 eV of 18 r²SCAN barriers of closed-shell defects in hosts with a gap, on average, and 0.11 at worst.", "migration_barrier_eV": {"r2SCAN": 1.89, "HSE06": 1.9}, "r2SCAN_barrier_is_for_travel": "in all three dimensions", "directions": {"about": "These are r²SCAN's as relaxed, and those by extent count from form A. Directions and planes are in the conventional cell, and stand for their equivalents, which together may span more dimensions than one path does. All but the lowest had a lighter search, and so are upper bounds.", "r2SCAN_barriers_by_extent_of_travel_eV": {"in all three dimensions": 1.85}}, "path": {"about": "Structures and energies here are r²SCAN's as relaxed, before the final single points, and energies count from form A. A letter stands for all of a form's copies by symmetry, and a hop may be taken either way. Up to five of the lowest forms are listed, with those on the path. Other atoms than those named may lie well off their sites.", "forms": {"A": {"r2SCAN_energy_eV": 0.0, "is": "Si 0.7 Å from a site of B, with a displaced B atom 2.1 Å from it. Nearest to the guest are 1 B at 2.09 Å and 3 As at 2.27 to 2.28 Å."}, "B": {"r2SCAN_energy_eV": 0.23, "is": "Si on a site of B, with a displaced B atom 1.9 Å from it. Nearest to the guest are 1 B at 1.94 Å and 4 As at 2.27 to 2.36 Å."}, "C": {"r2SCAN_energy_eV": 0.39, "is": "Si 0.4 Å from a site of B, with a displaced B atom 2.0 Å from it. Nearest to the guest are 1 B at 1.97 Å and 4 As at 2.27 to 2.45 Å."}, "D": {"r2SCAN_energy_eV": 0.44, "is": "Si 0.6 Å from a site of As, with a displaced B atom 2.7 Å from it, and a host atom on another element's site. Nearest to the guest are 3 B at 1.90 to 1.95 Å and 1 As at 2.29 Å."}, "E": {"r2SCAN_energy_eV": 0.64, "is": "Si on a site of B, with a displaced B atom 1.9 Å from it. Nearest to the guest are 1 B at 1.88 Å and 3 As at 2.26 to 2.33 Å."}, "F": {"r2SCAN_energy_eV": 1.37, "is": "Si between the sites, with a displaced As atom 2.1 Å from it. Nearest to the guest are 2 B at 1.88 to 1.93 Å and 1 As at 2.11 Å."}, "G": {"r2SCAN_energy_eV": 1.63, "is": "Si between the sites. Nearest to the guest are 1 B at 1.87 Å, 1 As at 2.24 Å and 1 B at 2.27 Å."}, "H": {"r2SCAN_energy_eV": 1.72, "is": "Si between the sites. Nearest to the guest are 2 B at 1.85 to 1.99 Å and 2 As at 2.24 Å."}}, "hops": [{"hop": 1, "between": ["G", "F"], "largest_moves": "Si by 0.8 Å and As by 0.7 Å", "r2SCAN_energies_along_it_eV": [1.63, 1.71, 1.63, 1.45, 1.37]}, {"hop": 2, "between": ["G", "H"], "largest_moves": "B by 0.7 Å, B by 0.7 Å and Si by 0.4 Å", "r2SCAN_energies_along_it_eV": [1.63, 1.71, 1.85, 1.77, 1.7], "is_the_highest": true}, {"hop": 3, "between": ["F", "F"], "largest_moves": "Si by 1.4 Å", "r2SCAN_energies_along_it_eV": [1.37, 1.53, 1.74, 1.74, 1.54, 1.37]}, {"hop": 4, "between": ["F", "F"], "largest_moves": "As by 1.1 Å", "r2SCAN_energies_along_it_eV": [1.39, 1.45, 1.74, 1.52, 1.37]}], "a_sequence_of_hops_that_repeats": [1, 2, 2, 1, 3, 4], "at_the_highest_saddle": "Nearest to the guest are 1 B at 1.84 Å, 1 B at 2.06 Å and 1 As at 2.21 Å.", "r2SCAN_top_of_the_lowest_path_found_that_passes_through_A_as_relaxed_eV": 2.22}, "other_spins_with_energies_over_this_lowest_form": [{"unpaired_electrons": 2, "lowest_form_eV": {"r2SCAN_in_the_smaller_cell": 0.63}, "top_of_its_path_eV": {"r2SCAN_in_the_smaller_cell": 2.24}}], "r2SCAN_as_relaxed_by_sites_in_the_supercell_eV": {"64": 1.63, "216": 1.85, "64, for the larger cell's form and saddle": 1.88}, "structures": {"about": "The cells are the host's r²SCAN ones. The atoms are those within 4.5 Å of the guest, in Å from it, as r²SCAN relaxed them. The saddle needn't lie beside the lowest form.", "space_group": "F-43m (216)", "conventional_cell_ang": [[4.784, 0.0, 0.0], [0.0, 4.784, 0.0], [0.0, 0.0, 4.784]], "supercell_ang": [[0.0, -14.351, 0.0], [-14.351, 0.0, 0.0], [0.0, 0.0, -14.351]], "lowest_form": ["Si 0.00 0.00 0.00", "B -0.47 -1.46 -1.42", "As 2.01 -0.72 -0.78", "As -1.11 -0.84 1.80", "As -1.10 1.81 -0.85", "As 1.40 1.66 1.64", "B 0.96 -1.89 -1.93", "B -2.33 0.60 -1.97", "B -2.35 -1.97 0.60", "As -1.15 -0.61 -3.12", "As -1.18 -3.13 -0.61", "B 2.83 -1.96 0.57", "B 0.23 -1.92 2.91", "B 0.24 2.92 -1.94", "B 2.87 0.61 -1.98", "As -3.41 -0.68 -0.69", "B -2.19 0.51 2.91", "B -2.18 2.92 0.49", "As 1.44 -3.07 1.66", "As 1.45 1.69 -3.09", "B 2.63 0.51 2.87", "B 2.63 2.89 0.50", "B 0.26 2.88 2.87", "As -3.36 1.70 1.69", "B 0.21 -4.25 0.47", "B 0.23 0.48 -4.26", "As 3.90 -0.69 1.75", "As 3.92 1.77 -0.70", "As 1.43 -0.69 4.07", "As 1.43 4.09 -0.71"], "highest_saddle": ["Si 0.00 0.00 0.00", "B 0.33 1.03 1.48", "B -1.54 -1.21 0.62", "As 2.01 -0.63 -0.67", "As -0.84 2.19 -0.38", "B 0.55 -1.72 -1.69", "As -0.85 -0.29 2.39", "B -1.97 0.89 -1.59", "As -0.72 -0.38 -2.76", "As -0.67 -2.80 -0.38", "As -3.10 -0.32 -0.35", "B 2.93 -1.61 0.87", "B 2.97 0.85 -1.63", "As 1.72 2.14 2.21", "B 0.49 3.25 -1.52", "B 0.47 -1.56 3.34", "As 1.68 2.03 -2.72", "As 1.65 -2.73 2.06", "B -1.97 3.27 0.94", "B 0.48 0.83 -3.92", "B 0.48 -3.96 0.88", "B -2.06 0.88 3.45", "As -3.15 2.04 2.12", "As 1.71 -2.86 -2.84", "B 2.87 3.23 0.88", "B 2.88 0.84 3.31", "B -4.31 0.83 0.89"]}, "warnings_in_any_run_including_those_set_aside": {"cutoff_below_recommended": "The cutoff of 420 eV is below the recommended 500 eV.", "neb_end_point": "The last end point has a residual force of 0.104 eV/Å, so the barrier from this end point is underestimated.", "lost_moment": "An atom or the cell lost its initial magnetic moment.", "changed_spin": "The magnetic moment of an atom or the cell changed by 0.1 Bohr magnetons between two SCF runs.", "neb_electronic_states": "The barrier may be based on energies from two different electronic states.", "barrier_in_doubt": "The path is highest at an end point, so it has no barrier, to the accuracy of force_tolerance."}, "run_times": ["a first look at one charge, with several r²SCAN relaxations side by side, in our DFT code (65 atoms): 507 s on 16 vCPUs (AMD EPYC).", "a stretch of the search, which is many r²SCAN relaxations and elastic bands, in our DFT code, 23 runs (65 to 217 atoms): 1,489 to 6,729 s each on 16 vCPUs (AMD EPYC, Intel Xeon).", "r²SCAN single point, in our DFT code, 6 runs (65 atoms): 12 to 49 s each on 16 vCPUs (AMD EPYC, Intel Xeon).", "r²SCAN single point, at the higher cutoff and on the finer mesh, in our DFT code, 5 runs (217 atoms): 220 to 291 s each on 16 vCPUs (AMD EPYC).", "relaxations in r²SCAN and then in HSE06, in our DFT code (65 atoms): 116 s on 16 vCPUs (AMD EPYC).", "elastic bands in r²SCAN and then in HSE06, with their ends' relaxations, in our DFT code, 4 runs (65 atoms): 560 to 995 s each on 16 vCPUs (AMD EPYC).", "HSE06 single point, in our DFT code (65 atoms): 89 s on 16 vCPUs (AMD EPYC).", "r²SCAN single points that test a closed shell against spin-polarised states, in our DFT code (217 atoms): 553 s on 16 vCPUs (AMD EPYC).", "r²SCAN and HSE06 single points that test a closed shell against spin-polarised states, in our DFT code, 2 runs (65 atoms): 531 to 635 s each on 16 vCPUs (AMD EPYC)."]}